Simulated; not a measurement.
{"material": "amorphous As₁₅Sn₉Se₆₉Te₇", "family": "selector and phase-change alloys", "design": {"base": "Se", "second": "Sn", "second_percent": 9, "third": "Te", "third_percent": 7, "fourth": "As", "fourth_percent": 15}, "nominal_atomic_percent": {"As": 15.0, "Se": 69.0, "Sn": 9.0, "Te": 7.0}, "method": "One cell of this glass, which learned potentials quenched from the melt and DFT then relaxed. One cell's values scatter about the glass's. The melts were cooled under a load, which was chosen to bring six trial glasses near their measured densities. So fast a quench leaves more disorder than a real glass has, and the composition may really crystallise or unmix. VASP then calculated the cells in r²SCAN+rVV10 at one k-point, without spin. A cell counts as relaxed if no force is over 0.15 eV/Å. A learned potential proposes how the ions follow a strain or a field, and directions in which it slides are pinned. That can leave one cell's modulus a fifth too high. The moduli are Voigt's averages, an upper bound. Neighbours are counted within 0.4 Å of the sum of their covalent radii but not across four-membered rings, and their means are over the atoms. The mean bond length averages each kind of bond's median. The formation energy is from the elements' crystals and molecules, whose runs had their own cutoff and k-meshes, with no correction. The electrons' responses are plain r²SCAN's. The spectrum is of independent electrons on a finer mesh, with the empty bands raised by HSE06's shift. Tauc's line is fitted where α is 100,000 to 400,000 per cm. The index is at 1550 nm, from that spectrum alone. The index leaves out the defects' absorption, below the Tauc gap or under 0.25 eV in r²SCAN. A nearly gapless cell's index can be a fifth from the others'.", "check_against_measurements": {"summary": "Against measurements on chalcogenide films and glasses, this method's mean error, and its root-mean-square error in a change, were: density 3% low and 4% (32 cases, and 1 with no value); Young's modulus 14% low and 20% (32 cases); index 7% high and 11% (18 cases); dielectric constant κ 4% high and 24% (8 cases, and 2 with no value); Tauc gap 22% low and 29% (27 cases). Over amorphous materials of all sorts, they were 1% high and 2% for 50 bond lengths, and 1% high and 13% for 53 coordination numbers. Between like materials the Tauc gap did no better than predicting no change. There were too few cases to judge dielectric constant κ. No formation energy or thermal conductivity was compared.", "properties": {"density": {"bar": "met", "least_change_taken_as_resolved": "10%"}, "Young's modulus": {"bar": "missed, with an error in a change of 20%, against a bar of 13% and 44% for predicting no change", "least_change_taken_as_resolved": "22%"}, "refractive index": {"bar": "missed, with an error in a change of 11%, against a bar of 3.5% and 22% for predicting no change", "least_change_taken_as_resolved": "13%"}, "mean bond length": {"bar": "missed, with an error in a change of 2.7% among films, against a bar of 2% and 22% for predicting no change", "least_change_taken_as_resolved": "4%"}, "mean coordination number": {"bar": "missed, with an error in a change of 13% (15% among films), against a bar of 10% and 69% for predicting no change", "least_change_taken_as_resolved": "17%"}}, "failed": {"Tauc gap, between like materials": "an error in a change of 29%, against a bar of 9% and 24% for predicting no change"}}, "atoms_in_the_cell": {"As": 16, "Se": 71, "Sn": 9, "Te": 7}, "density_g_per_cm3": 4.621, "youngs_modulus_gpa": 16.985, "mean_coordination": 2.35, "mean_bond_length_angstrom": 2.477, "formation_energy_ev_per_atom": -0.064, "refractive_index": 2.909, "tauc_gap_ev": 1.33, "bulk_modulus_gpa": 12.581, "shear_modulus_gpa": 6.661, "hse06_gap_between_levels_at_gamma_ev": 0.396, "failures": ["It gave no response to a field. Its gap in r²SCAN is under 0.25 eV, which is too narrow for a finite field."], "structure_from_the_learned_potential": {"cubic_cell_side_angstrom": 14.738, "positions_angstrom": {"As": [[9.212, 13.863, 11.944], [3.081, 10.413, 3.341], [8.206, 8.159, 13.039], [1.637, 12.374, 6.165], [5.134, 14.44, 3.821], [14.381, 9.593, 3.769], [5.974, 8.647, 5.189], [0.337, 9.075, 9.625], [2.93, 0.979, 1.268], [12.22, 3.921, 14.593], [6.069, 3.966, 7.619], [11.979, 9.869, 1.297], [8.197, 6.439, 6.217], [13.693, 14.351, 4.264], [0.728, 0.932, 7.249], [3.972, 8.951, 10.155]], "Se": [[8.77, 13.323, 8.067], [11.505, 7.746, 2.298], [11.556, 4.967, 7.13], [9.277, 6.336, 14.216], [0.85, 12.895, 3.917], [13.563, 3.346, 4.7], [14.134, 5.024, 0.735], [3.943, 4.785, 11.078], [7.851, 7.598, 4.122], [6.471, 3.171, 13.43], [13.26, 7.437, 3.883], [1.792, 8.486, 3.939], [11.842, 9.412, 11.366], [6.117, 7.108, 12.369], [5.886, 0.669, 5.971], [11.839, 2.225, 1.57], [5.702, 9.148, 8.454], [10.66, 7.742, 10.138], [14.243, 11.193, 8.818], [12.814, 12.868, 11.384], [1.965, 5.746, 10.192], [0.439, 6.734, 6.608], [2.372, 9.822, 8.576], [8.063, 12.092, 4.59], [9.561, 2.042, 1.16], [7.134, 0.389, 2.597], [0.558, 1.117, 1.765], [4.426, 6.77, 5.546], [4.017, 1.771, 3.278], [8.446, 2.884, 12.212], [0.972, 9.4, 11.936], [10.479, 6.323, 5.499], [14.361, 9.831, 1.376], [2.864, 8.79, 14.723], [4.708, 10.671, 11.696], [13.042, 2.281, 12.985], [8.575, 8.444, 9.572], [13.179, 0.278, 10.007], [5.421, 6.066, 1.524], [8.514, 3.744, 2.41], [0.751, 0.053, 9.501], [10.027, 1.304, 5.109], [8.108, 14.348, 14.034], [0.926, 14.694, 13.168], [8.563, 4.797, 10.839], [14.659, 3.461, 11.77], [4.793, 6.114, 7.758], [11.327, 13.489, 13.092], [5.209, 9.367, 3.022], [2.265, 4.698, 3.61], [3.211, 3.083, 0.088], [5.047, 12.602, 1.161], [7.255, 4.244, 5.584], [5.856, 11.454, 8.002], [8.981, 9.608, 7.366], [11.42, 11.1, 3.295], [6.003, 14.594, 10.731], [13.038, 2.444, 8.22], [2.048, 2.96, 7.584], [8.302, 4.196, 8.588], [13.172, 6.163, 12.389], [3.75, 11.463, 5.395], [7.3, 9.589, 0.045], [3.699, 2.476, 10.783], [12.17, 8.062, 13.335], [11.229, 9.505, 7.075], [2.277, 6.422, 14.448], [12.852, 13.359, 6.312], [8.725, 11.548, 11.406], [2.781, 14.36, 6.855], [9.894, 0.418, 8.994]], "Sn": [[0.913, 4.349, 5.781], [11.581, 0.74, 7.089], [8.2, 14.376, 5.751], [7.38, 4.891, 0.392], [6.436, 12.133, 10.407], [0.258, 3.508, 2.581], [0.936, 6.844, 12.323], [2.01, 2.213, 12.71], [5.306, 8.021, 14.621]], "Te": [[11.695, 11.297, 8.958], [11.975, 13.426, 2.429], [2.756, 11.901, 0.343], [5.585, 13.863, 13.285], [2.652, 12.875, 12.442], [13.315, 6.358, 8.315], [8.144, 12.865, 2.109]]}}, "structure_relaxed_by_dft": {"cubic_cell_side_angstrom": 14.66, "positions_angstrom": {"As": [[9.445, 13.754, 11.956], [2.983, 10.337, 3.18], [8.32, 8.152, 13.042], [1.512, 12.305, 5.945], [4.923, 14.53, 4.034], [14.164, 9.475, 3.671], [5.867, 8.548, 5.114], [0.357, 9.058, 9.608], [2.85, 1.063, 1.33], [12.081, 3.708, 14.407], [6.035, 3.993, 7.822], [11.671, 9.589, 1.233], [8.075, 6.405, 6.284], [13.408, 14.195, 4.081], [0.798, 0.931, 7.212], [4.011, 8.983, 10.139]], "Se": [[8.769, 13.251, 7.951], [11.358, 7.44, 2.245], [11.49, 4.94, 7.164], [9.372, 6.301, 14.218], [0.778, 12.936, 3.687], [13.441, 3.303, 4.727], [13.88, 4.989, 0.678], [3.978, 4.812, 11.231], [7.74, 7.432, 4.102], [6.631, 3.141, 13.494], [13.103, 7.281, 3.867], [1.683, 8.411, 3.75], [11.763, 9.372, 11.175], [6.266, 7.1, 12.28], [5.882, 0.918, 6.007], [11.751, 2.01, 1.456], [5.605, 9.156, 8.296], [10.518, 7.7, 10.007], [14.188, 11.15, 8.745], [12.898, 12.654, 11.335], [2.051, 5.783, 10.235], [0.415, 6.742, 6.586], [2.404, 9.926, 8.629], [7.718, 12.14, 4.553], [9.417, 2.065, 1.33], [6.855, 0.466, 2.525], [0.446, 1.17, 1.64], [4.302, 6.686, 5.618], [3.832, 1.929, 3.393], [8.616, 2.856, 12.261], [0.927, 9.362, 11.935], [10.374, 6.333, 5.592], [14.058, 9.716, 1.274], [2.914, 8.646, 14.595], [4.935, 10.697, 11.59], [13.045, 2.122, 12.812], [8.411, 8.442, 9.5], [13.214, 0.172, 9.931], [5.346, 5.877, 1.495], [8.619, 3.884, 2.625], [0.893, 0.009, 9.449], [10.027, 1.322, 5.044], [8.249, 14.29, 14.005], [1.146, 14.504, 13.175], [8.753, 4.778, 10.927], [14.655, 3.379, 11.653], [4.732, 6.15, 7.847], [11.507, 13.267, 13.129], [5.099, 9.244, 2.931], [2.122, 4.768, 3.52], [3.21, 3.105, 0.108], [4.914, 12.97, 1.145], [7.148, 4.185, 5.736], [5.782, 11.474, 7.863], [8.846, 9.669, 7.331], [11.054, 10.78, 3.277], [6.257, 14.634, 10.581], [13.021, 2.399, 8.252], [2.111, 2.964, 7.495], [8.319, 4.209, 8.676], [13.0, 6.09, 12.24], [3.636, 11.368, 5.243], [7.324, 9.454, 0.191], [3.823, 2.516, 10.768], [12.025, 8.001, 13.187], [11.078, 9.346, 7.004], [1.947, 6.459, 14.589], [12.788, 13.239, 6.216], [8.853, 11.496, 11.309], [2.785, 14.219, 6.648], [9.906, 0.388, 8.938]], "Sn": [[0.882, 4.362, 5.75], [11.587, 0.742, 7.033], [8.134, 14.397, 5.721], [7.482, 4.88, 0.535], [6.63, 12.152, 10.186], [0.11, 3.529, 2.554], [0.829, 6.799, 12.315], [2.072, 2.167, 12.636], [5.354, 7.856, 14.563]], "Te": [[11.64, 11.191, 8.821], [11.536, 13.107, 2.413], [3.007, 11.78, 0.095], [5.73, 14.016, 13.066], [2.917, 12.876, 12.14], [13.261, 6.305, 8.355], [7.929, 12.874, 2.068]]}}, "run_times": ["melt and quench on a learned NEP in LAMMPS, and an anneal on PET-MAD-S 1.6, 6 runs (97 to 103 atoms): 721 to 1,012 s each on 4 vCPUs (Intel Xeon).", "r²SCAN+rVV10 relaxation in VASP, 6 runs (97 to 103 atoms): 439 to 2,125 s each on 16 vCPUs (AMD EPYC, Intel Xeon).", "a step, with no result, 4 runs: 68 to 127 s each on 16 vCPUs (AMD EPYC, Intel Xeon).", "r²SCAN+rVV10 elastic constants in VASP, 6 runs (97 to 103 atoms): 831 to 3,251 s each on 16 vCPUs (AMD EPYC, Intel Xeon).", "HSE06 levels in VASP, 4 runs (97 to 103 atoms): 209 to 291 s each on 16 vCPUs (AMD EPYC, Intel Xeon).", "r²SCAN optical spectrum in VASP, 4 runs (97 to 103 atoms): 381 to 882 s each on 16 vCPUs (AMD EPYC)."]}